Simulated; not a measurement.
{"material": "AlN with Mg on 18.8% of the cation sites and compensating vacancies on 6.25% of the N sites, stress-free", "series": ["AlN with 3n Mg on cation sites and n anion vacancies, in a cell of 48 formula units, stress-free: the number n changes", "Wurtzites with 9 Mg on cation sites and 3 anion vacancies, in a cell of 48 formula units, stress-free: the host changes", "AlN with 9 X on cation sites and 3 anion vacancies, in a cell of 48 formula units, stress-free: the element X changes"], "method": "Plane-wave PAW DFT in our DFT code, with static nuclei, in a neutral periodic cell of 48 formula units, Al39Mg9N45. Structures were searched with the learned potential PET-MAD, which also proposed the steps, and relaxed on r²SCAN+rVV10's forces at the k-point (¼, ¼, ¼). Values in r²SCAN, PBEsol and LDA are each relaxed again in that functional, on its own lattice, and HSE06's are single points on the r²SCAN+rVV10 structures. Energies, gaps and charges are taken on four k-points that include Γ, after a search for lower electronic states, which also tries spin in the main method, and in the others if the gap is narrow. A gap is between the last filled and the first empty level there, a defect's included. The smooth cutoff is centred at 570 eV, or 510 eV in HSE06. The cell's size and c/a are free, and it keeps its hexagonal shape. The cations are in one fixed quasi-random arrangement. Coordinations are Hoppe's effective ones, with their weighted bond lengths. The dopants' and vacancies' sites aren't searched again in the reversed state, so it can differ in energy. Uniform reversal is a climbing elastic band on which the columns of atoms along c are held in step. The atoms are otherwise free. A barrier is its top over the starting state. That top wasn't tested for a second unstable direction, so a lower way may lie beside it. The polarisation is half the charge that a reversal moves along c, by Berry phases. Those phases, and the images' and the reversed state's energies, are at (¼, ¼, ¼). The steepest slope is the field along c at which the band's own path would run downhill throughout. Nothing is relaxed in a field, so it only estimates the intrinsic coercive field. Real films switch by nuclei and moving walls, at lower fields. The free path holds no atoms, and its barrier depends on the cell's size. It was searched with PET-MAD, on which its way between the saddles rests. The other methods have only the saddle that is highest in the main one.", "known_errors": ["The checks against measurements give mean differences, for r²SCAN+rVV10 unless another method is named. Our marks were set beforehand. A value's is in brackets, and changes between compositions or stresses have to be within 50% of their size, with 80% going the right way.", "The polarisation, against the remanent one of AlScN, AlBN, AlYN, AlGdN, GaScN and ZnMgO films: 7% off on 15 values (mark 10%); the changes are 37% off; 6 of 6 go the right way. This met our marks.", "The steepest slope of a uniform reversal's energy against its polarisation, in stress-free cells, against alloy films' coercive fields: 4.0 times as large on 9 values (mark 50%). This missed our marks. In clamped AlScN it's 6 times. Films switch by nuclei and moving walls.", "That slope's relative changes, against those of coercive fields: the changes are 39% off; 12 of 14 go the right way. This met our marks.", "Barriers have no measured values. Other dopants weren't checked, nor the effects of vacancies.", "VASP's r²SCAN+rVV10 differs by 1% on 6 barriers (of 228 meV per formula unit on average).", "In undoped crystals, on 24 barriers (of 409 meV per formula unit on average), the differences from the RPA are 3% for r²SCAN+rVV10, 4% for r²SCAN, 8% for PBEsol, 4% for LDA and 2% for HSE06.", "The free path is searched twice, the second time harder, and the lower sound one is kept. ", "Our DFT code warns that the Berry phases' mesh is coarse, but 2×2×4 k-points changed 7 polarisations by 0.2% at most.", "Another quasi-random arrangement of the dopants changed 12 uniform barriers by 4% on average, and 19 meV per formula unit at most."], "starting_state": {"r²SCAN+rVV10": {"a_A": 3.176, "c_A": 4.997, "c_over_a": 1.573, "mean_u": 0.3933, "least_and_most_buckling_of_a_column_A": [0.05, 0.72], "volume_per_cation_site_A3": 21.83, "by_element": {"Al": {"coordination": 3.9, "bond_A": 1.886, "bader_charge_e": 2.49}, "Mg": {"coordination": 3.2, "bond_A": 2.011, "bader_charge_e": 1.67}, "N": {"coordination": 3.9, "bond_A": 1.901, "bader_charge_e": -2.49}}}, "gap_eV": {"r²SCAN+rVV10": 1.32, "HSE06": 1.99}}, "uniform_reversal": {"by the layered hexagonal structure": {"motion": "Each buckled layer flattens, and buckles the other way.", "barrier_meV_per_formula_unit": {"r²SCAN+rVV10": 97.7, "r²SCAN": 106.1, "PBEsol": 81.9, "LDA": 78.4, "HSE06": 101.1}, "polarisation_uC_per_cm2": {"r²SCAN+rVV10": 111.3, "r²SCAN": 111.4, "PBEsol": 110.3, "LDA": 112.0}, "steepest_slope_as_a_field_there_and_back_MV_per_cm": {"r²SCAN+rVV10": [17.5, 17.9], "r²SCAN": [18.6, 19.4], "PBEsol": [14.6, 14.8], "LDA": [14.9, 14.7]}, "reversed_state's_energy_meV_per_formula_unit": {"r²SCAN+rVV10": 10.6, "r²SCAN": 10.1, "PBEsol": 10.4, "LDA": 10.9}, "r²SCAN+rVV10": {"anions'_mean_travel_against_the_cations_A": 1.08, "effective_charge_of_an_anion_over_that_travel_e": -2.99, "images": {"charge_switched_uC_per_cm2": [0.0, 6.1, 15.5, 29.3, 48.2, 70.3, 117.8, 157.0, 178.7, 195.7, 208.0, 216.6, 222.5], "energy_meV_per_formula_unit": [0.0, 8.4, 30.7, 58.8, 80.4, 87.4, 82.7, 97.7, 89.0, 66.2, 39.2, 18.4, 10.6], "largest_force_left_eV_per_A": 0.06}}, "top": {"r²SCAN+rVV10": {"a_A": 3.304, "c_A": 4.37, "c_over_a": 1.323, "mean_u": 0.5406, "least_and_most_buckling_of_a_column_A": [-0.25, 0.14], "volume_per_cation_site_A3": 20.65, "by_element": {"Al": {"coordination": 4.0, "bond_A": 1.91, "bader_charge_e": 2.5}, "Mg": {"coordination": 3.7, "bond_A": 2.034, "bader_charge_e": 1.69}, "N": {"coordination": 4.1, "bond_A": 1.926, "bader_charge_e": -2.51}}}, "gap_eV": {"r²SCAN+rVV10": 0.73, "HSE06": 1.33}}}}, "lowest_free_path_found": {"search": "PET-MAD relaxed 10 paths, towards 1 reversed state. The one that was kept, by its r²SCAN+rVV10 top, began as the route by the layered hexagonal structure, taken by single columns. It has 18 high summits in PET-MAD, of which r²SCAN+rVV10 refined 1.", "barrier_meV_per_formula_unit": {"r²SCAN+rVV10": 70.1, "r²SCAN": 67.5, "PBEsol": 68.4, "LDA": 70.9, "HSE06": 67.8}, "r²SCAN+rVV10": {"barrier_eV_per_cell": 3.36, "barrier_over_the_lowest_uniform_one": 0.72, "columns_at_the_top": {"under a fifth of the way": 10, "on their way": 2, "over four fifths of the way": 12}}, "top": {"r²SCAN+rVV10": {"a_A": 3.187, "c_A": 5.038, "c_over_a": 1.581, "mean_u": 0.5128, "least_and_most_buckling_of_a_column_A": [-0.74, 0.69], "volume_per_cation_site_A3": 22.16, "by_element": {"Al": {"coordination": 3.8, "bond_A": 1.883, "bader_charge_e": 2.49}, "Mg": {"coordination": 3.1, "bond_A": 2.001, "bader_charge_e": 1.67}, "N": {"coordination": 3.9, "bond_A": 1.897, "bader_charge_e": -2.49}}}, "gap_eV": {"r²SCAN+rVV10": 1.32, "HSE06": 1.97}}}, "changes": {"from": "AlN, stress-free", "the barrier to uniform reversal by the layered hexagonal structure, in meV per formula unit": {"r²SCAN+rVV10": -128.5, "r²SCAN": -128.7, "PBEsol": -112.6, "LDA": -115.7, "HSE06": -122.5, "methods_agree_on_the_sign": "yes"}, "the barrier on the lowest free path found, in meV per formula unit": {"r²SCAN+rVV10": -24.9, "r²SCAN": -23.9, "PBEsol": -24.1, "LDA": -25.1, "HSE06": -24.2, "methods_agree_on_the_sign": "yes"}, "the polarisation that reverses by the layered hexagonal structure, in μC/cm²": {"r²SCAN+rVV10": -23.7, "r²SCAN": -23.3, "PBEsol": -23.5, "LDA": -24.0, "methods_agree_on_the_sign": "yes"}}, "r²SCAN+rVV10_structure_at_the_top_by_the_layered_hexagonal_structure": {"cell_A": [[9.911, 0.0, 0.0], [0.0, 11.445, 0.0], [0.0, 0.0, 8.74]], "fractional_positions": {"Al": "0.0002 0.9976 0.9621; 0.1658 0.2448 0.9587; 0.9982 0.1639 0.2130; 0.1612 0.4109 0.1983; 0.9990 0.0000 0.4631; 0.1644 0.2519 0.4676; 0.9950 0.1630 0.7120; 0.1335 0.4004 0.7263; 0.9932 0.5034 0.9662; 0.1617 0.7493 0.9562; 0.0071 0.6707 0.2136; 0.1648 0.9158 0.2092; 0.0058 0.5033 0.4605; 0.1658 0.7533 0.4676; 0.9981 0.6675 0.7130; 0.1622 0.9182 0.7142; 0.4994 0.2529 0.9545; 0.3312 0.1674 0.2160; 0.4796 0.3967 0.2212; 0.5047 0.2439 0.4653; 0.3328 0.1631 0.7057; 0.3347 0.4968 0.0048; 0.5074 0.7221 0.9819; 0.4993 0.9259 0.2504; 0.4995 0.7493 0.4387; 0.5064 0.9222 0.6927; 0.8337 0.2534 0.9657; 0.6669 0.1658 0.2010; 0.6767 0.0014 0.4581; 0.8316 0.2448 0.4579; 0.6673 0.1653 0.7205; 0.8343 0.4157 0.7040; 0.6728 0.4966 0.9410; 0.8379 0.7457 0.9654; 0.8411 0.9169 0.2040; 0.6718 0.5051 0.4959; 0.8432 0.7555 0.4608; 0.6694 0.6794 0.7089; 0.8325 0.9171 0.7209", "Mg": "0.3198 0.0093 0.9657; 0.3263 0.0013 0.4628; 0.5062 0.4114 0.6939; 0.3261 0.6696 0.2089; 0.3280 0.5039 0.4538; 0.3410 0.6977 0.7196; 0.6788 0.0048 0.9666; 0.8491 0.4084 0.2221; 0.6771 0.6843 0.2209", "N": "0.0014 0.0022 0.2347; 0.1608 0.2523 0.2365; 0.9987 0.1672 0.4862; 0.1616 0.4155 0.5152; 0.9963 0.0021 0.7374; 0.1624 0.2398 0.7365; 0.9983 0.1667 0.9852; 0.1676 0.4167 0.9591; 0.0167 0.5052 0.2347; 0.1602 0.7565 0.2398; 0.0007 0.6643 0.4889; 0.1547 0.9148 0.4894; 0.9883 0.5011 0.7407; 0.1531 0.7554 0.7349; 0.0007 0.6639 0.9852; 0.1568 0.9106 0.9841; 0.3362 0.0009 0.2238; 0.5023 0.2401 0.2399; 0.3318 0.1785 0.4814; 0.5177 0.4183 0.4561; 0.3404 0.9969 0.7369; 0.4973 0.2441 0.7294; 0.3341 0.1837 0.9912; 0.5097 0.4202 0.0017; 0.3251 0.4848 0.2127; 0.4991 0.7688 0.2028; 0.3415 0.6764 0.4915; 0.5143 0.9103 0.4767; 0.5234 0.7719 0.7749; 0.3324 0.6549 0.9683; 0.6674 0.0001 0.2290; 0.8315 0.2366 0.2370; 0.6690 0.1635 0.4916; 0.8325 0.4200 0.4770; 0.6653 0.0011 0.7378; 0.8338 0.2542 0.7342; 0.6656 0.1798 0.9787; 0.8301 0.4180 0.9915; 0.8516 0.7580 0.2414; 0.6654 0.6685 0.4777; 0.8346 0.9187 0.4904; 0.6725 0.5091 0.7291; 0.8339 0.7501 0.7345; 0.6776 0.6505 0.9983; 0.8429 0.9079 0.9829"}}, "run_times": ["one route's r²SCAN+rVV10 relaxations and elastic bands in our DFT code, with starts and steps from PET-MAD (93 atoms): 627 s on 8 vCPUs (AMD EPYC 9755).", "a search for paths with PET-MAD, and its r²SCAN+rVV10 saddles in our DFT code, 2 runs (93 atoms): 1,986 to 4,903 s each on 16 vCPUs (Intel Xeon 6975P-C).", "r²SCAN+rVV10 single points in our DFT code, with a search for lower electronic states and Bader charges (93 atoms): 548 s on 8 vCPUs (AMD EPYC 9755).", "the phases, bands and saddle relaxed again in r²SCAN, in our DFT code, with steps from PET-MAD (93 atoms): 512 s on 8 vCPUs (AMD EPYC 9755).", "r²SCAN single points in our DFT code, with a search for lower electronic states (93 atoms): 105 s on 8 vCPUs (AMD EPYC 9755).", "the phases, bands and saddle relaxed again in PBEsol, in our DFT code, with steps from PET-MAD (93 atoms): 357 s on 8 vCPUs (AMD EPYC 9755).", "PBEsol single points in our DFT code, with a search for lower electronic states (93 atoms): 238 s on 8 vCPUs (AMD EPYC 9755).", "the phases, bands and saddle relaxed again in LDA, in our DFT code, with steps from PET-MAD (93 atoms): 295 s on 8 vCPUs (AMD EPYC 9755).", "LDA single points in our DFT code, with a search for lower electronic states (93 atoms): 193 s on 8 vCPUs (AMD EPYC 9755).", "HSE06 single points in our DFT code, with a search for lower electronic states (93 atoms): 83 s on one H100.", "r²SCAN+rVV10 single points in our DFT code, with a search for lower electronic states and Berry phases (93 atoms): 162 s on 8 vCPUs (AMD EPYC 9755).", "r²SCAN single points in our DFT code, with a search for lower electronic states and Berry phases (93 atoms): 145 s on 8 vCPUs (AMD EPYC 9755).", "PBEsol single points in our DFT code, with a search for lower electronic states and Berry phases (93 atoms): 114 s on 8 vCPUs (AMD EPYC 9755).", "LDA single points in our DFT code, with a search for lower electronic states and Berry phases (93 atoms): 75 s on 8 vCPUs (AMD EPYC 9755)."]}